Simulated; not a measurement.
{"formula": "Li3Zn2SbO6", "space_group": "C2/m", "property": "point defect", "of": {"defect": "O vacancy", "site": ["O", "4i", 0.263, 0, 0.7284]}, "method": {"name": "r²SCAN supercell at one k-point, searched from several starting structures in PBEsol, corrected for its size, and set against HSE06's band edges", "program": "VASP 6.6.1, with our DFT code for the band edges and the permittivity, and pydefect 0.10.1 for the correction", "known_error": "Seven anion vacancies' levels were 0.6 eV from measured ones on average; formation energies were 0.5 eV off for Schottky and Frenkel pairs, nearly all in halides, and a like calculation of neutral oxygen vacancies was 0.8 eV off."}, "notes": ["The remaining notes are on the crystal's structure and ground state.", "The gap in r²SCAN is typically 20 to 30% too narrow, by our tests."], "caution": "Some of these results are doubtful; see the notes after them.", "structure": {"cell": {"a": 5.246, "b": 9.035, "c": 5.181, "beta": 110.21}, "sites": [["Li", "2a", 0, 0, 0], ["Li", "4g", 0, 0.329, 0], ["Zn", "4h", 0, 0.1664, 0.5], ["Sb", "2d", 0, 0.5, 0.5], ["O", "4i", 0.263, 0, 0.7284], ["O", "8j", 0.235, 0.3425, 0.7356]], "relaxed_in": "r²SCAN", "starting_structure": "a calculated one from the Materials Project"}, "values": {"host_band_gap_eV": 4.55, "stable_charges": [2, 1, 0], "further_charges_may_be_stable": true, "transition_levels": [{"charges": "+2/+1", "above_valence_band_eV": 2.25, "below_conduction_band_eV": 2.29}, {"charges": "+1/0", "above_valence_band_eV": 2.32, "below_conduction_band_eV": 2.23}], "formation_energy_with_fermi_level_at_valence_band_top_eV": {"+2": -3.34, "+1": -1.09, "0": 1.23}, "formation_energy_with_fermi_level_in_mid_gap_eV": 1.18, "growth_for_these_energies": {"favours_the_defect": "most", "chemical_potentials_from_elements_at_0_K_eV": {"O": -2.73}, "in_equilibrium_with": ["the phases into which the crystal would decompose, in its place", "elemental Sb", "solid Li₃SbO₄ from the Materials Project", "solid Li₅SbO₅ from the Materials Project"]}, "opposite_growth": {"chemical_potentials_from_elements_at_0_K_eV": {"O": -1.1}, "in_equilibrium_with": ["the phases into which the crystal would decompose, in its place", "O₂ gas at 1000 K and 1 bar"], "adds_to_formation_energy_eV": 1.63}, "unpaired_electrons": {"+2": 0, "+1": 1, "0": 0}, "capture_of_a_carrier": {"charge_before": 2, "captures": "electron", "zero_phonon_line_eV": 2.3, "relaxation_energy_eV": 1.52, "mean_phonon_energy_meV": 48, "huang_rhys_factor": 31.5, "classical_barrier_to_nonradiative_capture_eV": 0.1, "emission_peak_if_radiative_eV": 0.77, "emission_width_at_300_K_eV": 0.75}}, "ground_state": {"method": "r²SCAN", "program": "our DFT code", "energy_above_hull_meV_per_atom": 13, "magnetic_order": "none"}, "notes_on_the_results": {"notes": ["Charges from +2 to 0 were calculated, in a supercell of 96 atoms whose images lie 10.4 Å apart. There, at one mean-value k-point, away from Γ, VASP relaxed seven defect structures with PBEsol, and then, with r²SCAN, the best at each charge that the defect held. A relaxation stops, often at its first step in the second functional, once it is predicted to gain under 4 meV more in the first or 8 meV in the second, and that gain is counted. One that runs out of steps may have up to 50 meV left. The size correction (after Kumagai and Oba) uses a static permittivity of 14 to 25 by axis. Of two sites it is on the one that is lowest at a charge of +2, by 0.24 eV in PBEsol. Its other charges were started only there, and on another site its levels may differ.", "Aligned by the mean electrostatic potential, HSE06's valence-band top lies 0.94 eV below r²SCAN's, and its conduction-band bottom 0.28 eV above r²SCAN's, whose gap is 3.33 eV with the supercell's settings. These values leave out spin–orbit coupling, which hardly changes the ground state's gap. Unless it is said below, a deep level stays put while those edges move, so its depth changes by that edge's shift.", "At a charge of +2, its nearest Sb (at first 1.99 Å away) moves about 0.2 Å outwards, its 2 nearest Zn (at first 2.11 Å away) move about 0.15 Å outwards, and its 3 nearest Li (at first 2.17 to 2.29 Å away) move about 0.25 Å outwards. At a charge of +1, with one unpaired electron and 84% of the atoms' spin on one Sb and four O, its nearest Sb (at first 1.99 Å away) moves about 0.05 Å inwards, its 2 nearest Zn (at first 2.11 Å away) move about 0.15 Å outwards, and its 3 nearest Li (at first 2.17 to 2.29 Å away) move about 0.25 Å outwards. At a charge of 0, its nearest Sb (at first 1.99 Å away) moves about 0.25 Å inwards, its 2 nearest Zn (at first 2.11 Å away) move about 0.1 Å outwards, and its 3 nearest Li (at first 2.17 to 2.29 Å away) move about 0.25 Å outwards.", "These energies put the crystal 13 meV per atom above its competing phases of other formulas, which is within the functional's error, so it is taken as level with them, which narrows the chemical potentials' range or fixes them.", "At a charge of +2 the defect can capture an electron from the conduction-band bottom, which frees 2.30 eV. The atoms then move, by 3.4 amu^½ Å in mass-weighted distance, and give 1.52 eV to phonons, so the emission peaks at 0.77 eV. Of that relaxation, 0.48 eV is the correction for the cell's size, mostly for the ions' polarisation beyond it. The motion and its forces are only those within the cell. By the forces that set off that motion, the phonons' mean energy is 48 meV, and so the Huang–Rhys factor is 32. That makes the band 0.64 eV wide at half its height in the cold, and 0.75 eV at 300 K. The two states' parabolas cross 0.10 eV up, which is the classical barrier to capture without light. Any error in HSE06's gap passes into these energies. Stiff modes rule the phonons' mean energy, so the Huang–Rhys factor is a lower bound. The electron is taken from its band's edge, though by this method it first traps itself in this crystal, by perhaps 0.17 eV, which would lower the zero-phonon line by as much. In our tests in GaN, this method's emission peaks were 0.15 to 0.9 eV too low.", "No run was made at a negative charge, since the search stops where PBEsol shows no level of the defect's own for more electrons, so such a state isn't ruled out.", "O₂ is taken as no richer than at 1000 K and 1 bar, and all else is at 0 K. With the Fermi level less than 1.67 eV above the valence-band top its energy is below zero, so it would form until it had pushed the Fermi level back.", "The charge +1 is stable by only 0.03 eV, which is within this method's error, so it may not be stable at all. HSE06 often makes so wide a gap too narrow, by a few tenths of an eV or, in the widest, by over 2 eV, so levels may lie further from one edge or both than is given, and one just inside the true gap may be missed. The edges' error also passes into the formation energies of charged states, and of those with a shallow or localised carrier."]}, "run_times": {"this_property": ["Our DFT code, r²SCAN single point (12 atoms, 100 k-points): 9 s on 4 vCPUs (AMD EPYC).", "Our DFT code, HSE06 single point with band energies (12 atoms, 40 k-points, bands at 2 k-points): 23 s on 16 vCPUs (AMD EPYC).", "Our DFT code, r²SCAN single point with band energies (12 atoms, 180 k-points, bands at 4 k-points): 12 s on 4 vCPUs (AMD EPYC).", "Our DFT code, r²SCAN DFPT Γ-point phonons, permittivity and Born charges with their ground state (12 atoms, 100 k-points, further k-points of its own for the field's response): 21 s on 16 vCPUs (AMD EPYC).", "pydefect, finite-size charge corrections, 9 runs: 2 s each on 4 vCPUs, summing to 18 s.", "Its runs, timed or not, include those on the perfect crystal, and any on an element, but not those behind its hull of competing phases."]}}